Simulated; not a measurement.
{"formula": "KLiS", "space_group": "P4/nmm", "property": "band gap", "method": {"name": "HSE06, without phonons or spin–orbit coupling, but for the values that name the coupling", "program": "dft"}, "caution": "The crystal's structure or ground state is in some doubt; see the notes after the results.", "values": {"band_gap_eV": 4.16, "gap_type": "indirect", "valence_top_at": "Z", "conduction_bottom_at": "Γ", "least_direct_gap_eV": 4.2, "least_direct_gap_at": "Γ", "band_gap_with_spin_orbit_eV": 4.13}, "structure": {"origin_choice": 2, "cell": {"a": 4.309, "c": 6.956}, "sites": [["K", "2c", 0.25, 0.25, 0.3404], ["Li", "2a", 0.75, 0.25, 0], ["S", "2c", 0.25, 0.25, 0.8121]], "relaxed_in": "r²SCAN", "starting_structure": "a calculated one from the Materials Project"}, "ground_state": {"method": "r²SCAN", "program": "dft", "energy_above_hull_meV_per_atom": 0, "band_gap_eV": 3.74, "magnetic_order": "none"}, "notes_on_the_results": {"notes": ["The gap with spin–orbit coupling is HSE06's, less the 0.03 eV that the coupling takes from the gap in r²SCAN on this structure.", "The remaining notes are on the crystal's structure and ground state.", "Learned potentials relaxed some other structures of this formula and put them higher, and DFT didn't calculate them, so one may still be lower."], "on_the_method": {"known_error": "In our tests on crystals other than halides to which it gave 4 to 6 eV, HSE06 missed 14 measured band gaps by 0.4 eV on average, nearly always too narrow, and 28 edges of absorption by as much, either way."}}, "run_times": {"this_property": ["HSE06 single point with band energies (6 atoms, 75 k-points, bands at 2 k-points): 8 s on 16 vCPUs (AMD EPYC).", "r²SCAN+SOC single point with band energies (6 atoms, 64 k-points, with a search for the band edges over many further k-points): 5 s on 16 vCPUs (AMD EPYC).", "Together these used 3.5 vCPU-minutes.", "Of these, the runs added for a study of the band edges with spin–orbit coupling (methods run: r²SCAN+SOC) used 80 vCPU-seconds.", "A calculation may also rest on runs that weren't added for it."]}}